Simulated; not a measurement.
{"material": "amorphous Lu₀.₇Zr₀.₃O₁.₆₅ on 4H-SiC", "family": "amorphous insulators on GaN and silicon carbide", "design": {"channel": "4H-SiC", "host": "Lu", "guest": "Zr", "share": 0.3, "nitrogen": 0}, "what": "one periodic stack of amorphous Lu₀.₇Zr₀.₃O₁.₆₅ and 4H-SiC(0001), with two interfaces", "formula": "Lu24Zr10C120H24O68Si120", "method": "Quenched from the melt with the learned potential PET-MAD, and partly relaxed in r²SCAN with the channel's inner planes held. The barriers use this stack's line-up, HSE06 edges for the channel, and dielectric-dependent PBE0 edges for the vibrating glass. The channel is two mirrored halves, whose backs are capped with hydrogen and face each other across a gap.", "check_against_measurements": {"summary": "Barriers for holes were compared with 18 photoemission values from three groups, mostly of simple oxides on GaN. A change of insulator within one group's values was 0.63 eV off, against 1.03 eV for predicting no change, but among the metal oxides alone it was hardly better than predicting no change. Barriers for electrons failed the same check (1.6 eV off, no better than no change), and oxynitrides, the interface's own dipole and the other properties are unchecked.", "properties": {"barrier for holes": {"bar": "missed, with an error in a change of 0.63 eV, where 0.5 was allowed and predicting no change gives 1.03", "least_change_taken_as_resolved": "0.65 eV"}}, "failed": {"barrier for electrons": "an error in a change of 1.63 eV, against a bar of 0.50 and 1.60 for predicting no change"}}, "known_limit": "Against 12 measured cases on GaN and SiC, ten of this method's conduction edges were within about 0.8 eV, as often high as low. MgO's was about 3 eV too low, and that of an oxide of Al and Ti 1.5 eV too high. So a change in the barrier for electrons between insulators was no better than predicting none.", "caveats": ["By our own rule, a cell is partly crystallised if its cations' strongest Bragg peak is over half a perfect crystal's. Glassy ones have 0.15 to 0.4 of it, and some lie between.", "The hybrid's gaps of these glasses can miss those of real films by about 2 eV either way. Silica's is 9.9 eV against a measured 8.9 (Afanas'ev and Stesmans, 2000), and MgO's barriers on GaN are 2.3 eV for holes and 0.1 for electrons, against a measured 1.2 and 2.8 (Supardan and colleagues, 2019)."], "quench_ps": 13.8, "partly_crystallised": false, "strongest_bragg_peak_of_the_cations": 0.444, "barriers_ev": {"electrons": 0.585, "holes": 2.1}, "r2scan_gap_at_one_k_point_ev": 2.688, "largest_force_left_ev_angstrom": 0.093, "structure_from_learned_potential": {"lattice_angstrom": [[9.228, 5.328, 0.0], [-9.228, 5.328, 0.0], [0.0, 0.0, 44.155]], "sites_fractional": [["Si", 0.0, 0.5014, 0.6204], ["Si", 0.1635, 0.8383, 0.6211], ["Si", 0.9993, 0.0033, 0.6196], ["Si", 0.1655, 0.3355, 0.6216], ["Si", 0.335, 0.6709, 0.622], ["Si", 0.3326, 0.1696, 0.6217], ["Si", 0.4966, 0.5026, 0.6211], ["Si", 0.6683, 0.8348, 0.6206], ["Si", 0.5002, 0.005, 0.6207], ["Si", 0.6635, 0.3408, 0.6196], ["Si", 0.8328, 0.6703, 0.6195], ["Si", 0.8334, 0.1681, 0.6199], ["C", 0.1677, 0.6713, 0.6078], ["C", 0.3321, 0.0025, 0.6071], ["C", 0.1671, 0.17, 0.6069], ["C", 0.3309, 0.5034, 0.6072], ["C", 0.5003, 0.8366, 0.6071], ["C", 0.4957, 0.3358, 0.6062], ["C", 0.6647, 0.6669, 0.6062], ["C", 0.8328, 0.0018, 0.6059], ["C", 0.6665, 0.1716, 0.6069], ["C", 0.8344, 0.5037, 0.6061], ["C", 0.9993, 0.8366, 0.6059], ["C", 0.0002, 0.3351, 0.6063], ["Si", 0.1672, 0.6676, 0.5641], ["Si", 0.333, 0.0003, 0.5639], ["Si", 0.167, 0.1675, 0.5638], ["Si", 0.3328, 0.5007, 0.564], ["Si", 0.4997, 0.8336, 0.564], ["Si", 0.4988, 0.3336, 0.5636], ["Si", 0.666, 0.6664, 0.5635], ["Si", 0.8332, 0.0002, 0.5634], ["Si", 0.6666, 0.1674, 0.5637], ["Si", 0.8336, 0.5005, 0.5634], ["Si", 1.0, 0.8338, 0.5633], ["Si", 0.0002, 0.3336, 0.5636], ["C", 0.1667, 0.5, 0.5495], ["C", 0.3333, 0.8333, 0.5495], ["C", 0.1667, 1.0, 0.5495], ["C", 0.3333, 0.3333, 0.5495], ["C", 0.5, 0.6667, 0.5495], ["C", 0.5, 0.1667, 0.5495], ["C", 0.6667, 0.5, 0.5495], ["C", 0.8333, 0.8333, 0.5495], ["C", 0.6667, 1.0, 0.5495], ["C", 0.8333, 0.3333, 0.5495], ["C", 0.0, 0.6667, 0.5495], ["C", 0.0, 0.1667, 0.5495], ["Si", 0.1667, 0.5, 0.5066], ["Si", 0.3333, 0.8333, 0.5066], ["Si", 0.1667, 1.0, 0.5066], ["Si", 0.3333, 0.3333, 0.5066], ["Si", 0.5, 0.6667, 0.5066], ["Si", 0.5, 0.1667, 0.5066], ["Si", 0.6667, 0.5, 0.5066], ["Si", 0.8333, 0.8333, 0.5066], ["Si", 0.6667, 1.0, 0.5066], ["Si", 0.8333, 0.3333, 0.5066], ["Si", 0.0, 0.6667, 0.5066], ["Si", 0.0, 0.1667, 0.5066], ["C", 0.1667, 0.6667, 0.4923], ["C", 0.3333, 0.0, 0.4923], ["C", 0.1667, 0.1667, 0.4923], ["C", 0.3333, 0.5, 0.4923], ["C", 0.5, 0.8333, 0.4923], ["C", 0.5, 0.3333, 0.4923], ["C", 0.6667, 0.6667, 0.4923], ["C", 0.8333, 0.0, 0.4923], ["C", 0.6667, 0.1667, 0.4923], ["C", 0.8333, 0.5, 0.4923], ["C", 0.0, 0.8333, 0.4923], ["C", 0.0, 0.3333, 0.4923], ["Si", 0.1667, 0.6667, 0.4496], ["Si", 0.3333, 0.0, 0.4496], ["Si", 0.1667, 0.1667, 0.4496], ["Si", 0.3333, 0.5, 0.4496], ["Si", 0.5, 0.8333, 0.4496], ["Si", 0.5, 0.3333, 0.4496], ["Si", 0.6667, 0.6667, 0.4496], ["Si", 0.8333, 0.0, 0.4496], ["Si", 0.6667, 0.1667, 0.4496], ["Si", 0.8333, 0.5, 0.4496], ["Si", 0.0, 0.8333, 0.4496], ["Si", 0.0, 0.3333, 0.4496], ["C", 1.0, 0.5, 0.4354], ["C", 0.1667, 0.8333, 0.4354], ["C", 0.0, 0.0, 0.4354], ["C", 0.1667, 0.3333, 0.4354], ["C", 0.3333, 0.6667, 0.4354], ["C", 0.3333, 0.1667, 0.4354], ["C", 0.5, 0.5, 0.4354], ["C", 0.6667, 0.8333, 0.4354], ["C", 0.5, 1.0, 0.4354], ["C", 0.6667, 0.3333, 0.4354], ["C", 0.8333, 0.6667, 0.4354], ["C", 0.8333, 0.1667, 0.4354], ["Si", 1.0, 0.5, 0.3925], ["Si", 0.1667, 0.8333, 0.3925], ["Si", 0.0, 0.0, 0.3925], ["Si", 0.1667, 0.3333, 0.3925], ["Si", 0.3333, 0.6667, 0.3925], ["Si", 0.3333, 0.1667, 0.3925], ["Si", 0.5, 0.5, 0.3925], ["Si", 0.6667, 0.8333, 0.3925], ["Si", 0.5, 1.0, 0.3925], ["Si", 0.6667, 0.3333, 0.3925], ["Si", 0.8333, 0.6667, 0.3925], ["Si", 0.8333, 0.1667, 0.3925], ["C", 0.1667, 0.6667, 0.3783], ["C", 0.3333, 0.0, 0.3783], ["C", 0.1667, 0.1667, 0.3783], ["C", 0.3333, 0.5, 0.3783], ["C", 0.5, 0.8333, 0.3783], ["C", 0.5, 0.3333, 0.3783], ["C", 0.6667, 0.6667, 0.3783], ["C", 0.8333, 0.0, 0.3783], ["C", 0.6667, 0.1667, 0.3783], ["C", 0.8333, 0.5, 0.3783], ["C", 0.0, 0.8333, 0.3783], ["C", 0.0, 0.3333, 0.3783], ["H", 0.1667, 0.6667, 0.354], ["H", 0.3333, 0.0, 0.354], ["H", 0.1667, 0.1667, 0.354], ["H", 0.3333, 0.5, 0.354], ["H", 0.5, 0.8333, 0.354], ["H", 0.5, 0.3333, 0.354], ["H", 0.6667, 0.6667, 0.354], ["H", 0.8333, 0.0, 0.354], ["H", 0.6667, 0.1667, 0.354], ["H", 0.8333, 0.5, 0.354], ["H", 0.0, 0.8333, 0.354], ["H", 0.0, 0.3333, 0.354], ["Si", 0.0044, 0.5046, 0.9987], ["Si", 0.1619, 0.8347, 0.9985], ["Si", 0.0007, 0.0043, 0.0001], ["Si", 0.1737, 0.3423, 0.0003], ["Si", 0.3389, 0.6719, 0.0022], ["Si", 0.3316, 0.164, 0.9981], ["Si", 0.5022, 0.5014, 0.0007], ["Si", 0.6661, 0.8348, 0.9992], ["Si", 0.4958, 0.9975, 0.9997], ["Si", 0.6689, 0.3312, 0.9985], ["Si", 0.8308, 0.6709, 0.9968], ["Si", 0.8344, 0.1681, 0.0014], ["C", 0.1681, 0.6707, 0.0139], ["C", 0.3305, 0.9993, 0.0136], ["C", 0.1692, 0.1708, 0.0134], ["C", 0.3377, 0.5037, 0.0153], ["C", 0.5035, 0.8379, 0.015], ["C", 0.5008, 0.3317, 0.0129], ["C", 0.6671, 0.6686, 0.0139], ["C", 0.8332, 0.0009, 0.0142], ["C", 0.6654, 0.1656, 0.0139], ["C", 0.8341, 0.5026, 0.0116], ["C", 0.9972, 0.8347, 0.0134], ["C", 0.0023, 0.3367, 0.014], ["Si", 0.1665, 0.6676, 0.0568], ["Si", 0.3325, 0.9997, 0.0566], ["Si", 0.1674, 0.1673, 0.0566], ["Si", 0.3341, 0.5004, 0.0576], ["Si", 0.501, 0.8345, 0.0573], ["Si", 0.5001, 0.3326, 0.0564], ["Si", 0.6671, 0.6672, 0.0567], ["Si", 0.8331, 0.9997, 0.057], ["Si", 0.6661, 0.1665, 0.0569], ["Si", 0.8334, 0.5008, 0.0559], ["Si", 0.9992, 0.8332, 0.0565], ["Si", 0.0005, 0.3342, 0.0569], ["C", 0.1667, 0.5, 0.0712], ["C", 0.3333, 0.8333, 0.0712], ["C", 0.1667, 1.0, 0.0712], ["C", 0.3333, 0.3333, 0.0712], ["C", 0.5, 0.6667, 0.0712], ["C", 0.5, 0.1667, 0.0712], ["C", 0.6667, 0.5, 0.0712], ["C", 0.8333, 0.8333, 0.0712], ["C", 0.6667, 1.0, 0.0712], ["C", 0.8333, 0.3333, 0.0712], ["C", 0.0, 0.6667, 0.0712], ["C", 0.0, 0.1667, 0.0712], ["Si", 0.1667, 0.5, 0.114], ["Si", 0.3333, 0.8333, 0.114], ["Si", 0.1667, 1.0, 0.114], ["Si", 0.3333, 0.3333, 0.114], ["Si", 0.5, 0.6667, 0.114], ["Si", 0.5, 0.1667, 0.114], ["Si", 0.6667, 0.5, 0.114], ["Si", 0.8333, 0.8333, 0.114], ["Si", 0.6667, 1.0, 0.114], ["Si", 0.8333, 0.3333, 0.114], ["Si", 0.0, 0.6667, 0.114], ["Si", 0.0, 0.1667, 0.114], ["C", 0.1667, 0.6667, 0.1283], ["C", 0.3333, 0.0, 0.1283], ["C", 0.1667, 0.1667, 0.1283], ["C", 0.3333, 0.5, 0.1283], ["C", 0.5, 0.8333, 0.1283], ["C", 0.5, 0.3333, 0.1283], ["C", 0.6667, 0.6667, 0.1283], ["C", 0.8333, 0.0, 0.1283], ["C", 0.6667, 0.1667, 0.1283], ["C", 0.8333, 0.5, 0.1283], ["C", 0.0, 0.8333, 0.1283], ["C", 0.0, 0.3333, 0.1283], ["Si", 0.1667, 0.6667, 0.1711], ["Si", 0.3333, 0.0, 0.1711], ["Si", 0.1667, 0.1667, 0.1711], ["Si", 0.3333, 0.5, 0.1711], ["Si", 0.5, 0.8333, 0.1711], ["Si", 0.5, 0.3333, 0.1711], ["Si", 0.6667, 0.6667, 0.1711], ["Si", 0.8333, 0.0, 0.1711], ["Si", 0.6667, 0.1667, 0.1711], ["Si", 0.8333, 0.5, 0.1711], ["Si", 0.0, 0.8333, 0.1711], ["Si", 0.0, 0.3333, 0.1711], ["C", 1.0, 0.5, 0.1852], ["C", 0.1667, 0.8333, 0.1852], ["C", 0.0, 0.0, 0.1852], ["C", 0.1667, 0.3333, 0.1852], ["C", 0.3333, 0.6667, 0.1852], ["C", 0.3333, 0.1667, 0.1852], ["C", 0.5, 0.5, 0.1852], ["C", 0.6667, 0.8333, 0.1852], ["C", 0.5, 1.0, 0.1852], ["C", 0.6667, 0.3333, 0.1852], ["C", 0.8333, 0.6667, 0.1852], ["C", 0.8333, 0.1667, 0.1852], ["Si", 1.0, 0.5, 0.2281], ["Si", 0.1667, 0.8333, 0.2281], ["Si", 0.0, 0.0, 0.2281], ["Si", 0.1667, 0.3333, 0.2281], ["Si", 0.3333, 0.6667, 0.2281], ["Si", 0.3333, 0.1667, 0.2281], ["Si", 0.5, 0.5, 0.2281], ["Si", 0.6667, 0.8333, 0.2281], ["Si", 0.5, 1.0, 0.2281], ["Si", 0.6667, 0.3333, 0.2281], ["Si", 0.8333, 0.6667, 0.2281], ["Si", 0.8333, 0.1667, 0.2281], ["C", 0.1667, 0.6667, 0.2424], ["C", 0.3333, 0.0, 0.2424], ["C", 0.1667, 0.1667, 0.2424], ["C", 0.3333, 0.5, 0.2424], ["C", 0.5, 0.8333, 0.2424], ["C", 0.5, 0.3333, 0.2424], ["C", 0.6667, 0.6667, 0.2424], ["C", 0.8333, 0.0, 0.2424], ["C", 0.6667, 0.1667, 0.2424], ["C", 0.8333, 0.5, 0.2424], ["C", 0.0, 0.8333, 0.2424], ["C", 0.0, 0.3333, 0.2424], ["H", 0.1667, 0.6667, 0.2666], ["H", 0.3333, 0.0, 0.2666], ["H", 0.1667, 0.1667, 0.2666], ["H", 0.3333, 0.5, 0.2666], ["H", 0.5, 0.8333, 0.2666], ["H", 0.5, 0.3333, 0.2666], ["H", 0.6667, 0.6667, 0.2666], ["H", 0.8333, 0.0, 0.2666], ["H", 0.6667, 0.1667, 0.2666], ["H", 0.8333, 0.5, 0.2666], ["H", 0.0, 0.8333, 0.2666], ["H", 0.0, 0.3333, 0.2666], ["Lu", 0.264, 0.4353, 0.8215], ["O", 0.8345, 0.6808, 0.6568], ["O", 0.4842, 0.9636, 0.7737], ["Zr", 0.5029, 0.8257, 0.8043], ["O", 0.8234, 0.685, 0.9599], ["O", 0.9343, 0.9594, 0.8422], ["Zr", 0.9869, 0.3717, 0.8684], ["Lu", 0.1563, 0.6725, 0.6877], ["O", 0.002, 0.0188, 0.9628], ["Lu", 0.8057, 0.3242, 0.683], ["O", 0.9797, 0.0655, 0.9015], ["O", 0.3698, 0.3733, 0.7859], ["O", 0.5068, 0.4981, 0.9631], ["O", 0.507, 0.1539, 0.9064], ["O", 0.5015, 0.5082, 0.7219], ["O", 0.3165, 0.3149, 0.8539], ["O", 0.2976, 0.6513, 0.7922], ["O", 0.6168, 0.773, 0.7753], ["O", 0.7924, 0.7251, 0.7145], ["O", 0.0475, 0.2515, 0.8478], ["Lu", 0.1345, 0.1054, 0.8674], ["O", 0.9423, 0.0398, 0.7744], ["O", 0.6593, 0.3593, 0.6562], ["O", 0.3533, 0.6752, 0.9657], ["O", 0.8553, 0.5153, 0.7062], ["Lu", 0.3201, 0.4685, 0.6952], ["Zr", 0.9724, 0.8418, 0.6875], ["Lu", 0.7802, 0.9629, 0.8759], ["O", 0.1666, 0.2932, 0.7236], ["Lu", 0.3089, 0.9527, 0.9278], ["O", 0.2996, 0.0863, 0.7343], ["Zr", 0.5897, 0.6633, 0.9306], ["O", 0.4861, 0.9906, 0.9624], ["O", 0.8394, 0.17, 0.657], ["Lu", 0.8935, 0.1528, 0.8096], ["O", 0.9488, 0.6073, 0.8317], ["Lu", 0.7625, 0.4138, 0.8099], ["O", 0.5537, 0.9195, 0.8898], ["Lu", 0.9657, 0.8637, 0.9291], ["O", 0.7966, 0.1833, 0.893], ["O", 0.0213, 0.5719, 0.7727], ["Lu", 0.05, 0.4023, 0.7505], ["O", 0.3396, 0.6758, 0.6604], ["Lu", 0.6089, 0.1334, 0.8611], ["O", 0.1487, 0.8422, 0.6589], ["Lu", 0.8988, 0.7729, 0.8173], ["Lu", 0.5399, 0.4631, 0.8563], ["O", 0.1388, 0.8539, 0.7955], ["O", 0.8345, 0.1679, 0.9638], ["O", 0.49, 0.504, 0.6581], ["O", 0.9986, 0.0029, 0.6569], ["Lu", 0.5357, 0.8636, 0.6862], ["Lu", 0.013, 0.2038, 0.9375], ["O", 0.8513, 0.7477, 0.7708], ["Lu", 0.5678, 0.5416, 0.7709], ["O", 0.1586, 0.9641, 0.8988], ["O", 0.1483, 0.8399, 0.9614], ["Lu", 0.6706, 0.1297, 0.7465], ["Zr", 0.8941, 0.6144, 0.7462], ["O", 0.6654, 0.3116, 0.9608], ["O", 0.0016, 0.4982, 0.6575], ["O", 0.8155, 0.2579, 0.7795], ["O", 0.5827, 0.494, 0.9036], ["O", 0.6832, 0.9561, 0.7233], ["O", 0.1011, 0.3146, 0.7878], ["O", 0.659, 0.8287, 0.9621], ["Zr", 0.399, 0.0855, 0.6936], ["O", 0.1677, 0.5516, 0.8506], ["O", 0.1857, 0.3633, 0.9632], ["O", 0.7057, 0.451, 0.7633], ["O", 0.0783, 0.7812, 0.72], ["O", 0.3309, 0.156, 0.9607], ["O", 0.3608, 0.8864, 0.7085], ["O", 0.3361, 0.1651, 0.659], ["O", 0.5965, 0.2059, 0.7093], ["Zr", 0.2019, 0.5683, 0.9355], ["O", 0.8235, 0.2895, 0.839], ["Lu", 0.5049, 0.3239, 0.9351], ["O", 0.9829, 0.9948, 0.7161], ["O", 0.502, 0.0107, 0.6582], ["Lu", 0.1915, 0.1943, 0.7616], ["O", 0.1636, 0.3309, 0.659], ["O", 0.3533, 0.8429, 0.8375], ["O", 0.4008, 0.6105, 0.9089], ["Lu", 0.6616, 0.1277, 0.9338], ["Lu", 0.2694, 0.8913, 0.7538], ["O", 0.5854, 0.2999, 0.841], ["Zr", 0.8053, 0.8868, 0.7467], ["O", 0.8888, 0.2537, 0.7189], ["Lu", 0.9974, 0.168, 0.6897], ["O", 0.2073, 0.5606, 0.7186], ["O", 0.6706, 0.8346, 0.6572], ["O", 0.6727, 0.9904, 0.8309], ["O", 0.6847, 0.5796, 0.8184], ["O", 0.7586, 0.7907, 0.9035], ["Lu", 0.6577, 0.5267, 0.6889], ["O", 0.4662, 0.6521, 0.8415], ["Zr", 0.1544, 0.6905, 0.8155], ["Zr", 0.3827, 0.7337, 0.8745], ["O", 0.0268, 0.5139, 0.9619], ["O", 0.2372, 0.7336, 0.9071], ["O", 0.0825, 0.3905, 0.9087]]}, "structure_after_r2scan": {"lattice_angstrom": [[9.228, 5.328, 0.0], [-9.228, 5.328, 0.0], [0.0, 0.0, 44.155]], "sites_fractional": [["Si", 0.9987, 0.4975, 0.6207], ["Si", 0.1639, 0.8354, 0.6213], ["Si", 0.9992, 0.9996, 0.6197], ["Si", 0.165, 0.3319, 0.6217], ["Si", 0.3353, 0.6675, 0.622], ["Si", 0.3329, 0.1667, 0.622], ["Si", 0.4965, 0.4998, 0.621], ["Si", 0.669, 0.8322, 0.6207], ["Si", 0.5003, 0.0019, 0.6206], ["Si", 0.663, 0.3371, 0.6197], ["Si", 0.8325, 0.6671, 0.6195], ["Si", 0.8336, 0.1644, 0.6198], ["C", 0.1672, 0.6681, 0.6082], ["C", 0.3322, 0.0, 0.6072], ["C", 0.167, 0.1669, 0.6071], ["C", 0.3307, 0.5002, 0.6073], ["C", 0.5006, 0.8341, 0.6072], ["C", 0.4958, 0.3332, 0.6063], ["C", 0.6648, 0.6646, 0.6062], ["C", 0.8332, 0.999, 0.6058], ["C", 0.6666, 0.1687, 0.6069], ["C", 0.8337, 0.5008, 0.6062], ["C", 0.9994, 0.8336, 0.606], ["C", 0.9999, 0.3324, 0.6064], ["Si", 0.167, 0.667, 0.5643], ["Si", 0.3329, 0.9999, 0.564], ["Si", 0.167, 0.1669, 0.564], ["Si", 0.3326, 0.5, 0.5641], ["Si", 0.4998, 0.8331, 0.564], ["Si", 0.4988, 0.3331, 0.5637], ["Si", 0.666, 0.666, 0.5636], ["Si", 0.8333, 0.9997, 0.5634], ["Si", 0.6667, 0.167, 0.5638], ["Si", 0.8334, 0.5, 0.5635], ["Si", 1.0, 0.8333, 0.5634], ["Si", 0.0002, 0.3331, 0.5637], ["C", 0.1667, 0.5, 0.5495], ["C", 0.3333, 0.8333, 0.5495], ["C", 0.1667, 1.0, 0.5495], ["C", 0.3333, 0.3333, 0.5495], ["C", 0.5, 0.6667, 0.5495], ["C", 0.5, 0.1667, 0.5495], ["C", 0.6667, 0.5, 0.5495], ["C", 0.8333, 0.8333, 0.5495], ["C", 0.6667, 1.0, 0.5495], ["C", 0.8333, 0.3333, 0.5495], ["C", 0.0, 0.6667, 0.5495], ["C", 0.0, 0.1667, 0.5495], ["Si", 0.1667, 0.5, 0.5066], ["Si", 0.3333, 0.8333, 0.5066], ["Si", 0.1667, 1.0, 0.5066], ["Si", 0.3333, 0.3333, 0.5066], ["Si", 0.5, 0.6667, 0.5066], ["Si", 0.5, 0.1667, 0.5066], ["Si", 0.6667, 0.5, 0.5066], ["Si", 0.8333, 0.8333, 0.5066], ["Si", 0.6667, 1.0, 0.5066], ["Si", 0.8333, 0.3333, 0.5066], ["Si", 0.0, 0.6667, 0.5066], ["Si", 0.0, 0.1667, 0.5066], ["C", 0.1667, 0.6667, 0.4923], ["C", 0.3333, 0.0, 0.4923], ["C", 0.1667, 0.1667, 0.4923], ["C", 0.3333, 0.5, 0.4923], ["C", 0.5, 0.8333, 0.4923], ["C", 0.5, 0.3333, 0.4923], ["C", 0.6667, 0.6667, 0.4923], ["C", 0.8333, 0.0, 0.4923], ["C", 0.6667, 0.1667, 0.4923], ["C", 0.8333, 0.5, 0.4923], ["C", 0.0, 0.8333, 0.4923], ["C", 0.0, 0.3333, 0.4923], ["Si", 0.1667, 0.6667, 0.4496], ["Si", 0.3333, 0.0, 0.4496], ["Si", 0.1667, 0.1667, 0.4496], ["Si", 0.3333, 0.5, 0.4496], ["Si", 0.5, 0.8333, 0.4496], ["Si", 0.5, 0.3333, 0.4496], ["Si", 0.6667, 0.6667, 0.4496], ["Si", 0.8333, 0.0, 0.4496], ["Si", 0.6667, 0.1667, 0.4496], ["Si", 0.8333, 0.5, 0.4496], ["Si", 0.0, 0.8333, 0.4496], ["Si", 0.0, 0.3333, 0.4496], ["C", 1.0, 0.5, 0.4354], ["C", 0.1667, 0.8333, 0.4354], ["C", 0.0, 0.0, 0.4354], ["C", 0.1667, 0.3333, 0.4354], ["C", 0.3333, 0.6667, 0.4354], ["C", 0.3333, 0.1667, 0.4354], ["C", 0.5, 0.5, 0.4354], ["C", 0.6667, 0.8333, 0.4354], ["C", 0.5, 1.0, 0.4354], ["C", 0.6667, 0.3333, 0.4354], ["C", 0.8333, 0.6667, 0.4354], ["C", 0.8333, 0.1667, 0.4354], ["Si", 1.0, 0.5, 0.3925], ["Si", 0.1667, 0.8333, 0.3925], ["Si", 0.0, 0.0, 0.3925], ["Si", 0.1667, 0.3333, 0.3925], ["Si", 0.3333, 0.6667, 0.3925], ["Si", 0.3333, 0.1667, 0.3925], ["Si", 0.5, 0.5, 0.3925], ["Si", 0.6667, 0.8333, 0.3925], ["Si", 0.5, 1.0, 0.3925], ["Si", 0.6667, 0.3333, 0.3925], ["Si", 0.8333, 0.6667, 0.3925], ["Si", 0.8333, 0.1667, 0.3925], ["C", 0.1667, 0.6667, 0.3783], ["C", 0.3333, 0.0, 0.3783], ["C", 0.1667, 0.1667, 0.3783], ["C", 0.3333, 0.5, 0.3783], ["C", 0.5, 0.8333, 0.3783], ["C", 0.5, 0.3333, 0.3783], ["C", 0.6667, 0.6667, 0.3783], ["C", 0.8333, 0.0, 0.3783], ["C", 0.6667, 0.1667, 0.3783], ["C", 0.8333, 0.5, 0.3783], ["C", 0.0, 0.8333, 0.3783], ["C", 0.0, 0.3333, 0.3783], ["H", 0.1667, 0.6667, 0.354], ["H", 0.3333, 0.0, 0.354], ["H", 0.1667, 0.1667, 0.354], ["H", 0.3333, 0.5, 0.354], ["H", 0.5, 0.8333, 0.354], ["H", 0.5, 0.3333, 0.354], ["H", 0.6667, 0.6667, 0.354], ["H", 0.8333, 0.0, 0.354], ["H", 0.6667, 0.1667, 0.354], ["H", 0.8333, 0.5, 0.354], ["H", 0.0, 0.8333, 0.354], ["H", 0.0, 0.3333, 0.354], ["Si", 0.0046, 0.5016, 0.9987], ["Si", 0.1628, 0.8319, 0.9987], ["Si", 1.0, 0.0006, 0.0006], ["Si", 0.1723, 0.3381, 0.0007], ["Si", 0.3373, 0.6699, 0.0025], ["Si", 0.3304, 0.1615, 0.9986], ["Si", 0.5014, 0.4972, 0.0006], ["Si", 0.6644, 0.8304, 0.9992], ["Si", 0.4966, 0.9951, 0.0002], ["Si", 0.6679, 0.3291, 0.9989], ["Si", 0.8303, 0.6675, 0.9972], ["Si", 0.8354, 0.1657, 0.0019], ["C", 0.1671, 0.6682, 0.0142], ["C", 0.3308, 0.997, 0.0136], ["C", 0.1679, 0.1678, 0.0138], ["C", 0.3371, 0.5013, 0.015], ["C", 0.5028, 0.8351, 0.0152], ["C", 0.5002, 0.329, 0.0133], ["C", 0.6663, 0.6652, 0.0139], ["C", 0.8322, 0.9974, 0.0143], ["C", 0.6661, 0.164, 0.014], ["C", 0.8341, 0.5001, 0.0115], ["C", 0.9977, 0.8319, 0.0134], ["C", 0.0023, 0.3345, 0.0143], ["Si", 0.1663, 0.6672, 0.0568], ["Si", 0.3325, 0.9991, 0.0566], ["Si", 0.1671, 0.1669, 0.0568], ["Si", 0.3341, 0.5, 0.0574], ["Si", 0.5009, 0.8339, 0.0574], ["Si", 0.5, 0.3321, 0.0565], ["Si", 0.6668, 0.6665, 0.0566], ["Si", 0.8327, 0.9988, 0.057], ["Si", 0.6662, 0.1661, 0.0569], ["Si", 0.8334, 0.5003, 0.0559], ["Si", 0.9993, 0.8326, 0.0565], ["Si", 0.0006, 0.3339, 0.057], ["C", 0.1667, 0.5, 0.0712], ["C", 0.3333, 0.8333, 0.0712], ["C", 0.1667, 1.0, 0.0712], ["C", 0.3333, 0.3333, 0.0712], ["C", 0.5, 0.6667, 0.0712], ["C", 0.5, 0.1667, 0.0712], ["C", 0.6667, 0.5, 0.0712], ["C", 0.8333, 0.8333, 0.0712], ["C", 0.6667, 1.0, 0.0712], ["C", 0.8333, 0.3333, 0.0712], ["C", 0.0, 0.6667, 0.0712], ["C", 0.0, 0.1667, 0.0712], ["Si", 0.1667, 0.5, 0.114], ["Si", 0.3333, 0.8333, 0.114], ["Si", 0.1667, 1.0, 0.114], ["Si", 0.3333, 0.3333, 0.114], ["Si", 0.5, 0.6667, 0.114], ["Si", 0.5, 0.1667, 0.114], ["Si", 0.6667, 0.5, 0.114], ["Si", 0.8333, 0.8333, 0.114], ["Si", 0.6667, 1.0, 0.114], ["Si", 0.8333, 0.3333, 0.114], ["Si", 0.0, 0.6667, 0.114], ["Si", 0.0, 0.1667, 0.114], ["C", 0.1667, 0.6667, 0.1283], ["C", 0.3333, 0.0, 0.1283], ["C", 0.1667, 0.1667, 0.1283], ["C", 0.3333, 0.5, 0.1283], ["C", 0.5, 0.8333, 0.1283], ["C", 0.5, 0.3333, 0.1283], ["C", 0.6667, 0.6667, 0.1283], ["C", 0.8333, 0.0, 0.1283], ["C", 0.6667, 0.1667, 0.1283], ["C", 0.8333, 0.5, 0.1283], ["C", 0.0, 0.8333, 0.1283], ["C", 0.0, 0.3333, 0.1283], ["Si", 0.1667, 0.6667, 0.1711], ["Si", 0.3333, 0.0, 0.1711], ["Si", 0.1667, 0.1667, 0.1711], ["Si", 0.3333, 0.5, 0.1711], ["Si", 0.5, 0.8333, 0.1711], ["Si", 0.5, 0.3333, 0.1711], ["Si", 0.6667, 0.6667, 0.1711], ["Si", 0.8333, 0.0, 0.1711], ["Si", 0.6667, 0.1667, 0.1711], ["Si", 0.8333, 0.5, 0.1711], ["Si", 0.0, 0.8333, 0.1711], ["Si", 0.0, 0.3333, 0.1711], ["C", 1.0, 0.5, 0.1852], ["C", 0.1667, 0.8333, 0.1852], ["C", 0.0, 0.0, 0.1852], ["C", 0.1667, 0.3333, 0.1852], ["C", 0.3333, 0.6667, 0.1852], ["C", 0.3333, 0.1667, 0.1852], ["C", 0.5, 0.5, 0.1852], ["C", 0.6667, 0.8333, 0.1852], ["C", 0.5, 1.0, 0.1852], ["C", 0.6667, 0.3333, 0.1852], ["C", 0.8333, 0.6667, 0.1852], ["C", 0.8333, 0.1667, 0.1852], ["Si", 1.0, 0.5, 0.2281], ["Si", 0.1667, 0.8333, 0.2281], ["Si", 0.0, 0.0, 0.2281], ["Si", 0.1667, 0.3333, 0.2281], ["Si", 0.3333, 0.6667, 0.2281], ["Si", 0.3333, 0.1667, 0.2281], ["Si", 0.5, 0.5, 0.2281], ["Si", 0.6667, 0.8333, 0.2281], ["Si", 0.5, 1.0, 0.2281], ["Si", 0.6667, 0.3333, 0.2281], ["Si", 0.8333, 0.6667, 0.2281], ["Si", 0.8333, 0.1667, 0.2281], ["C", 0.1667, 0.6667, 0.2424], ["C", 0.3333, 0.0, 0.2424], ["C", 0.1667, 0.1667, 0.2424], ["C", 0.3333, 0.5, 0.2424], ["C", 0.5, 0.8333, 0.2424], ["C", 0.5, 0.3333, 0.2424], ["C", 0.6667, 0.6667, 0.2424], ["C", 0.8333, 0.0, 0.2424], ["C", 0.6667, 0.1667, 0.2424], ["C", 0.8333, 0.5, 0.2424], ["C", 0.0, 0.8333, 0.2424], ["C", 0.0, 0.3333, 0.2424], ["H", 0.1667, 0.6667, 0.2666], ["H", 0.3333, 0.0, 0.2666], ["H", 0.1667, 0.1667, 0.2666], ["H", 0.3333, 0.5, 0.2666], ["H", 0.5, 0.8333, 0.2666], ["H", 0.5, 0.3333, 0.2666], ["H", 0.6667, 0.6667, 0.2666], ["H", 0.8333, 0.0, 0.2666], ["H", 0.6667, 0.1667, 0.2666], ["H", 0.8333, 0.5, 0.2666], ["H", 0.0, 0.8333, 0.2666], ["H", 0.0, 0.3333, 0.2666], ["Lu", 0.2637, 0.4106, 0.8218], ["O", 0.8347, 0.6743, 0.6568], ["O", 0.482, 0.9434, 0.7736], ["Zr", 0.5029, 0.8072, 0.8037], ["O", 0.8216, 0.6794, 0.9601], ["O", 0.9375, 0.9336, 0.8431], ["Zr", 0.9895, 0.3497, 0.8683], ["Lu", 0.1577, 0.6624, 0.687], ["O", 0.0011, 0.0104, 0.9634], ["Lu", 0.8017, 0.3114, 0.6831], ["O", 0.9909, 0.052, 0.9018], ["O", 0.3678, 0.3465, 0.7861], ["O", 0.5073, 0.4877, 0.9632], ["O", 0.5074, 0.1363, 0.9066], ["O", 0.5012, 0.4924, 0.722], ["O", 0.3182, 0.2932, 0.855], ["O", 0.2996, 0.6269, 0.7923], ["O", 0.6141, 0.7493, 0.7753], ["O", 0.7923, 0.7143, 0.7145], ["O", 0.0477, 0.2265, 0.8475], ["Lu", 0.1389, 0.082, 0.8671], ["O", 0.9427, 0.0173, 0.775], ["O", 0.6578, 0.3504, 0.6565], ["O", 0.3472, 0.6772, 0.9659], ["O", 0.845, 0.4983, 0.7064], ["Lu", 0.3203, 0.458, 0.695], ["Zr", 0.9736, 0.833, 0.6875], ["Lu", 0.7867, 0.9462, 0.8765], ["O", 0.1683, 0.2809, 0.7232], ["Lu", 0.3161, 0.9254, 0.9271], ["O", 0.296, 0.0682, 0.7347], ["Zr", 0.6044, 0.6546, 0.9314], ["O", 0.4911, 0.9883, 0.9628], ["O", 0.8386, 0.1615, 0.657], ["Lu", 0.8929, 0.1319, 0.8095], ["O", 0.9505, 0.5837, 0.8315], ["Lu", 0.7612, 0.3905, 0.8106], ["O", 0.5552, 0.894, 0.8883], ["Lu", 0.9787, 0.857, 0.9303], ["O", 0.7989, 0.1611, 0.8946], ["O", 0.0255, 0.5579, 0.7717], ["Lu", 0.0523, 0.3878, 0.7502], ["O", 0.3412, 0.6707, 0.6604], ["Lu", 0.6094, 0.1103, 0.8619], ["O", 0.1517, 0.838, 0.6593], ["Lu", 0.9019, 0.751, 0.8171], ["Lu", 0.5416, 0.445, 0.8567], ["O", 0.1419, 0.8344, 0.7966], ["O", 0.8398, 0.1656, 0.9645], ["O", 0.4899, 0.5001, 0.6581], ["O", 0.9986, 0.9952, 0.6571], ["Lu", 0.5373, 0.8586, 0.6857], ["Lu", 0.0119, 0.1899, 0.9375], ["O", 0.851, 0.7288, 0.7708], ["Lu", 0.5648, 0.5172, 0.771], ["O", 0.1687, 0.9481, 0.8994], ["O", 0.1513, 0.8347, 0.9612], ["Lu", 0.6676, 0.1154, 0.7466], ["Zr", 0.8918, 0.5956, 0.7462], ["O", 0.6626, 0.3081, 0.961], ["O", 0.9971, 0.4907, 0.6578], ["O", 0.8123, 0.2378, 0.7803], ["O", 0.5898, 0.4809, 0.9037], ["O", 0.68, 0.9409, 0.7242], ["O", 0.0992, 0.2954, 0.7875], ["O", 0.6555, 0.8201, 0.9621], ["Zr", 0.3943, 0.072, 0.6932], ["O", 0.168, 0.5268, 0.8501], ["O", 0.1832, 0.3551, 0.9633], ["O", 0.706, 0.4298, 0.7641], ["O", 0.0749, 0.7643, 0.7199], ["O", 0.3269, 0.153, 0.9614], ["O", 0.3586, 0.8727, 0.7083], ["O", 0.3368, 0.1609, 0.6594], ["O", 0.5918, 0.1877, 0.7093], ["Zr", 0.2035, 0.5505, 0.9364], ["O", 0.8217, 0.2648, 0.84], ["Lu", 0.4967, 0.3073, 0.9345], ["O", 0.9819, 0.9837, 0.7163], ["O", 0.501, 0.0049, 0.6582], ["Lu", 0.187, 0.1738, 0.7607], ["O", 0.1622, 0.3252, 0.6591], ["O", 0.3556, 0.8165, 0.8374], ["O", 0.4085, 0.5958, 0.9111], ["Lu", 0.6683, 0.1305, 0.9357], ["Lu", 0.2665, 0.8728, 0.7537], ["O", 0.5847, 0.2771, 0.8418], ["Zr", 0.802, 0.8677, 0.7467], ["O", 0.8873, 0.2411, 0.719], ["Lu", 0.9969, 0.1572, 0.6892], ["O", 0.2063, 0.5484, 0.7182], ["O", 0.6733, 0.8314, 0.6572], ["O", 0.6751, 0.9664, 0.8303], ["O", 0.6869, 0.5573, 0.8184], ["O", 0.7725, 0.7795, 0.904], ["Lu", 0.6576, 0.5182, 0.688], ["O", 0.464, 0.6169, 0.8425], ["Zr", 0.1568, 0.6673, 0.8152], ["Zr", 0.3854, 0.7055, 0.8747], ["O", 0.0287, 0.508, 0.9619], ["O", 0.2398, 0.7118, 0.9062], ["O", 0.0844, 0.3753, 0.9084]]}, "definitions": "The barrier for holes is the channel's valence edge less the insulator's, and that for electrons is the insulator's conduction edge less the channel's. By our own rule, the glass's valence edge passes over one filled level for every 20 anions, which in oxides usually puts it 0.2 to 0.7 eV under the highest, and with nitrogen can put it further. Its conduction edge passes over up to as many empty levels that are spread over fewer than ten atoms.", "run_times": ["r²SCAN and HSE06 on the channel's crystal (8 atoms): 8 s on 16 vCPUs (Intel Xeon).", "melt, quench and vibrations of the glass with PET-MAD, 6 runs (98 atoms): 1,719 to 1,880 s each on 4 vCPUs (AMD EPYC).", "r²SCAN relaxation of the glass in the DFT code, 6 runs (98 atoms): 248 to 1,108 s each on 16 vCPUs (AMD EPYC, Intel Xeon).", "levels of the glass in the DFT code, once with HSE06 and twice with dielectric-dependent PBE0, 6 runs (98 atoms): 368 to 1,515 s each on 16 vCPUs (AMD EPYC, Intel Xeon).", "melt and quench of the insulator on the channel with PET-MAD, 10 runs (270 atoms): 746 to 1,588 s each on 16 vCPUs (AMD EPYC, Intel Xeon).", "r²SCAN relaxation of the stack in the DFT code, 10 runs (366 atoms): 353 to 1,297 s each on 16 vCPUs (Intel Xeon)."]}